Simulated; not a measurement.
{"formula": "Co2Ni", "space_group": "Immm", "property": "optical response and colour of a metal", "method": {"name": "r²SCAN", "program": "dft", "known_error": "In our tests on 21 metals, its reflectance near 633 nm missed the measured one by 4 percentage points in the median, but by 19 to 28 in copper, TiN and AuAl₂, and in an earlier test by 38 in VN."}, "notes": ["The spectrum is that of independent particles, without local fields or spin–orbit coupling. The free electrons' damping isn't calculated, but taken as 0.1 eV. The transitions between bands are smeared by 0.1 eV, and their lifetimes, which would smooth peaks and dips, are left out.", "A reflectance is a flat surface's at normal incidence, and the colour is that of its mirror reflection in daylight. They and ε are means over polarisations. The film is free-standing and has that mean ε, and the sunlight is AM1.5G. The sphere is far smaller than the wavelength, and a value for a range is a mean over photon energy. The dip is the lowest clear local minimum from 390 to 750 nm, and its place is only rough.", "These are the figures of the magnetic order that is given, and can change much with that order. The plasma energy and colour can be far off if the moments are false.", "The lowest plasmon is taken as the first energy at which ε₁ rises through zero with an ε₂ under 2, or under 5 if that zero is sharp. The strongest peak of energy loss can lie far higher. Over 8 eV ε₁ often grazes zero, so the plasmon can be many eV wide, and another zero could have counted. Its energy hasn't been tested against measurement.", "The remaining notes are on the crystal's structure and ground state.", "r²SCAN puts the magnetic metals Cr, Fe and Co too low in energy beside many of their compounds, so one that has been made can seem unstable, most of all where that element is among its competing phases.", "r²SCAN can give a metal moments that are too large, or that the real one lacks, and can choose the wrong order."], "values": {"unscreened_plasma_energy_of_free_electrons_eV": 7.16, "least_unscreened_plasma_energy_over_polarisations_eV": 6.75, "polarisation_of_plasmon_and_onset": "along a", "lowest_plasmon_eV": 12.05, "interband_onset_eV": null, "reflectance_percent": {"450 nm": 64, "550 nm": 60, "633 nm": 65, "650 nm": 66}, "permittivity_at_633_nm": {"ε1": -9.7, "ε2": 19}, "dip_in_reflectance": {"wavelength_nm": 530, "reflectance_percent": 59}, "interband_ε2": {"0.5 eV": 65, "0.75 eV": 46, "1 eV": 38, "1.25 eV": 30, "1.5 eV": 25, "2 eV": 18, "3 eV": 16, "5 eV": 4.0}, "plasmonic_quality_−ε1/ε2_at_633_nm": 0.51, "colour_CIELAB": {"L*": 82, "a*": 4, "b*": -2, "C*": 4}, "sunlight_absorbed_by_an_opaque_piece_percent": 28, "daylight_through_a_10_nm_film_percent": 21, "width_of_hyperbolic_range_eV": 0.0, "absorption_of_a_small_sphere_in_water_um2_per_um3": {"400 to 700 nm": 13, "700 to 1350 nm": 3.4}, "mean_interband_ε2_from_800_to_2500_nm": 39}, "structure": {"cell": {"a": 2.42, "b": 3.581, "c": 7.364}, "sites": [["Co", "4i", 0, 0, 0.3335], ["Ni", "2a", 0, 0, 0]], "relaxed_in": "r²SCAN", "starting_structure": "a calculated one from the Alexandria database"}, "ground_state": {"method": "r²SCAN", "program": "dft", "energy_above_hull_meV_per_atom": 40, "magnetic_order": "ferromagnetic"}, "notes_on_the_results": {"notes": ["The free electrons' plasma energy is 7.16 eV (7.5 along a, 7.2 along b and 6.8 along c). The plasmon is given for light polarised along a, where the crystal conducts best. That polarisation's ε₁ first rises through zero at 6.38 eV, but with an ε₂ of 4.4 that is too damped to count as a plasmon. With such a loss a zero counts only if its width is under a fifth of its energy, and this one's width is 4.87 eV. The lowest zero that is sharp, or has little loss, is the plasmon at 12.05 eV.", "Up to 8 eV, the mean ε₂ of the transitions between bands has a local peak of 6.1 at 7.0 eV. For light polarised along a, the ε₂ of the transitions between bands is already over 1 at 0.3 eV, the lowest energy that is looked at, so no onset is given. A clear window, in which it stays under 1 just above the plasmon, is looked for only where the plasmon lies under 5 eV.", "At 633 nm, depending on the polarisation, it reflects 63% along a, 65% along b and 66% along c, a contrast of 3 points.", "The absorption of a small sphere of it in water has no strong, clear peak between 0.5 and 5 eV, but rises to 133 μm² per μm³ by 5 eV. The sphere's plasmon needs ε₁ near −3.5 and a small ε₂.", "From 6.49 eV to 6.73 eV, ε₁ is negative for one polarisation and positive for another. But to count as hyperbolic it has to be larger in size than ε₂ in both, and no such range is 0.05 eV wide. Within that stretch it comes nearest at 6.59 eV, where ε is −0.36 + 5.4i along a, 0.13 + 4.6i along b and 0.34 + 5.0i along c.", "The remaining notes are on the crystal's structure and ground state.", "Another structure of this formula, one from Alexandria in space group Cmcm, lies 25 meV per atom below the crystal."]}, "run_times": {"this_property": ["r²SCAN single point with independent-particle optics (3 atoms, 6,561 k-points, 57 bands, k·p interpolation between the k-points, spin-polarised): 66 s on 16 vCPUs (AMD EPYC)."]}}